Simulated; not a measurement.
{"formula": "CsNpTe2", "space_group": "P6_3/mmc", "property": "orbital make-up of the electronic states", "method": {"name": "r²SCAN+rVV10, with Löwdin's projections of the states", "program": "our DFT code", "known_error": "In our tests on 61 crystals, our DFT code and VASP agreed within 0.05 eV on a centre and 1 point on a share nine times in ten, but another choice of orbitals often changes a share by 10 to 60% of itself, and typically moves a centre by 0.1 eV, or by 0.3 for an early metal's d and 0.7 for a metal's p."}, "notes": ["Our DFT code projects the states on free atoms' orbitals, made orthogonal by Löwdin's method, and our own script averages over energy, so counts and shares are approximate.", "A shell's centre is the mean energy of the middle 80% of its filled states, over all its element's atoms, and its marks are the means around their 10% and 90% points. Its count includes its share of the bonds, so a formally empty shell has one too.", "Energies are from the valence-band top, and states are counted down to −12 eV, or −17 for Cs 5p, Np 6d, Te 5s and Te 5p. A shell may have gaps between its marks, so its centre is a mean and needn't be a level. Weight in a distant band can pull a mark far out, and the centre too.", "In reality the 5f states of Np are much changed by spin–orbit coupling and by correlation, which are left out, so their figures are only a rough guide.", "The shares of the highest filled and the lowest empty state are means over any states that are degenerate with them. Those within 0.3 eV can differ, since a flatter band nearby can outweigh that state.", "The rest of the states lies in shells that aren't named, such as most elements' outer s, or in no orbital, as between the atoms. Most metals' empty p shells aren't projected on, so their neighbours' counts and shares take in part of that weight.", "The empty d shell of Cs isn't projected on, so the other atoms' shares take in part of that weight.", "The d shell of Np is wide enough to take in part of the neighbours' states, so its weight in the filled states can be too high.", "These states are calculated without spin–orbit coupling, which would split Cs 5p and Te 5p, and could mix or swap the make-up of the band edges.", "The remaining notes are on the crystal's structure and ground state.", "A partly filled 5f shell has several states in r²SCAN, and a calculation can end in one that is up to 0.1 eV per atom above the lowest, with another gap and another ranking of the magnetic orders.", "The ground state's moments on neptunium are the spins alone, without the orbital moments that spin–orbit coupling brings. The real moments on neptunium, and their order, may be quite different, or they may vanish.", "With moments on an open 5f shell, the gap in r²SCAN+rVV10 was typically one to two thirds of HSE06's in our tests, both without spin–orbit coupling, which may narrow them.", "With spin–orbit coupling a gap in r²SCAN+rVV10 is usually too narrow, so it needn't be nearer the real one than the gap without.", "r²SCAN+rVV10 can choose the wrong magnetic order, or give one to a crystal that really has none."], "caution": "The crystal's structure or ground state is in some doubt; see the notes after the results.", "structure": {"cell": {"a": 4.619, "c": 17.724}, "sites": [["Cs", "2c", "1/3", "2/3", 0.25], ["Np", "2a", 0, 0, 0], ["Te", "4f", "1/3", "2/3", 0.5979]], "relaxed_in": "r²SCAN+rVV10", "starting_structure": "a calculated one from the Alexandria database"}, "values": {"filled_shells": {"Cs 5p": {"electrons_per_atom": 6.0, "centre_eV": -9.39, "lower_mark_eV": -9.8, "upper_mark_eV": -9.2}, "Np 6d": {"electrons_per_atom": 1.9, "centre_eV": null, "lower_mark_eV": null, "upper_mark_eV": -1.8}, "Np 5f": {"electrons_per_atom": 4.2, "centre_eV": -0.86, "lower_mark_eV": -1.8, "upper_mark_eV": -0.5}, "Te 5s": {"electrons_per_atom": 1.7, "centre_eV": -10.84, "lower_mark_eV": -11.2, "upper_mark_eV": -9.8}, "Te 5p": {"electrons_per_atom": 4.7, "centre_eV": -2.33, "lower_mark_eV": -3.4, "upper_mark_eV": -1.5}}, "shares_within_0.3_eV_of_the_valence_band_top_percent": {"Np 5f": 63, "Te 5p": 30, "Np 6d": 4, "the rest": 2}, "shares_within_0.3_eV_of_the_conduction_band_bottom_percent": {"Np 6d": 61, "Np 5f": 16, "Te 5p": 6, "the rest": 17}, "shares_of_the_highest_filled_state_percent": {"Np 5f": 58, "Te 5p": 40, "the rest": 1}, "shares_of_the_lowest_empty_state_percent": {"Np 6d": 73, "Te 5p": 6, "the rest": 21}, "other_spins_edge_below_the_valence_band_top_eV": 1.15, "other_spins_edge_above_the_conduction_band_bottom_eV": 0.43, "top_and_bottom_have_opposite_spins": false}, "ground_state": {"method": "r²SCAN+rVV10", "program": "our DFT code", "energy_above_hull_meV_per_atom": 0, "magnetic_order": "ferromagnetic", "kind_of_order_is_decided_in_this_method": false}, "notes_on_the_results": {"notes": ["Part of Np 6d lies far down, among the s bands, which pull its lower mark down to −10.7 eV, and can pull its centre too, which comes out at −3.38 eV, so neither is given as a value.", "The highest energy at which Cs 5p holds most of the states is −9.00 eV, and the next band begins 4.95 eV above that.", "The remaining notes are on the crystal's structure and ground state.", "The magnetic order is undecided, since the lowest states are too close to rank with confidence.", "A distortion to a lower symmetry shifts atoms by up to 0.02 Å, which is averaged out in the structure that is given."]}, "run_times": {"this_property": ["Our DFT code, r²SCAN+rVV10 single point with density of states (8 atoms, 147 k-points, 784-point k-mesh for the density of states, spin-polarised): 2.2 min on 16 vCPUs (Intel Xeon)."]}}